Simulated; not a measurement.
{"formula": "Ba3TiS5", "space_group": "I4/mcm", "property": "point defect", "of": {"defect": "Nb on Ti's site"}, "method": {"name": "HSE06 supercell at one k-point, with the atoms held where r²SCAN+rVV10 left them after a search in PBEsol, and corrected for its size", "program": "VASP 6.6.1, with our DFT code for the band gap and the permittivities, and pydefect 0.10.1 for the correction", "known_error": "Twenty donors' levels were 0.13 eV from measured ones on average, but the eight deeper than 0.1 eV were 0.3 off and the worst 1.2."}, "notes": ["Charges from +1 to −1 were calculated, in a supercell of 72 atoms whose images lie 11.9 Å apart. There, at one mean-value k-point, away from Γ, VASP relaxed ten defect structures with PBEsol, and then, with r²SCAN+rVV10, the best at each charge that the defect held. A relaxation stops, often at its first step in the second functional, once it is predicted to gain under 4 meV more in the first or 8 meV in the second, and that gain is counted. One that runs out of steps may have up to 50 meV left. The size correction (after Kumagai and Oba) uses a static permittivity of 14 to 24 by axis.", "VASP then ran HSE06 on four of the defect's structures and on the perfect cell, with the atoms held. Those are the states that were stable in r²SCAN or might become so, with any other spin that lay lowest in PBEsol but that neither of the two could hold, and the hybrid hasn't tested any other charge. The valence-band top is the perfect cell's highest level, moved by r²SCAN's step from its k-point to the true top, and the gap of 2.2 eV is HSE06's by our DFT code.", "Only the nearest neighbours are listed, so longer bonds may be left out.", "The remaining notes are on the crystal's structure and ground state.", "The gap in r²SCAN+rVV10 is typically 20 to 30% too narrow, by our tests."], "caution": "Some of these results are doubtful; see the notes after them.", "values": {"host_band_gap_eV": 2.21, "stable_charges": [1, 0], "further_charges_may_be_stable": true, "transition_levels": [{"charges": "+1/0", "above_valence_band_eV": 1.67, "below_conduction_band_eV": 0.54}]}, "structure": {"cell": {"a": 8.421, "c": 13.869}, "sites": [["Ba", "4a", 0, 0, 0.25], ["Ba", "8h", 0.1612, 0.6612, 0], ["Ti", "4b", 0, 0.5, 0.25], ["S", "4c", 0, 0, 0], ["S", "16l", 0.1492, 0.6492, 0.3478]], "relaxed_in": "r²SCAN+rVV10", "starting_structure": "a measured one from the Crystallography Open Database"}, "ground_state": {"method": "r²SCAN+rVV10", "program": "our DFT code", "energy_above_hull_meV_per_atom": 0, "magnetic_order": "none"}, "notes_on_the_results": {"notes": ["As the Fermi level rises through the gap, the defect's charge goes from +1 to 0. (+1/0) lies 1.67 eV above the valence-band top and 0.54 eV below the conduction-band bottom. No negative state was found to be stable in the gap (but no starting structure put a second electron into the first one's distortion).", "Counting from the valence-band top, the study from r²SCAN+rVV10's energies, in the same gap, has (+1/0) at 1.55 eV. That study's energy at a charge of 0 isn't plain r²SCAN's, whose self-interaction tends to spread a carrier. The trapped electron's energy is taken from its orbital, as calculated in the same structure without that carrier.", "At a charge of +1, it has 4 S at 2.27 Å, where Ti had 4 S at 2.24 Å. At a charge of 0, with one unpaired electron and 88% of the atoms' spin on one Nb, it has 4 S at 2.30 Å, where Ti had 4 S at 2.24 Å.", "With self-interaction taken out, the study in r²SCAN traps an electron 0.65 eV from the conduction-band bottom, at a charge of 0. Methods can differ by half an eV or more on such a carrier, even on one structure.", "Where Nb has a partly filled d or f shell, its levels are less sure, since its structures and spins come from semilocal functionals, and a hybrid too can misplace such a shell. At a charge of −1 the extra electrons spread widely from each of the search's usual starting structures that settled in PBEsol, whose conduction band lies too low. So three distorted starting structures were relaxed again at a k-point where that band lies 0.29 eV higher. None gave a settled structure with those electrons localised in the gap. A DX centre isn't ruled out."]}, "run_times": {"this_property": ["Our DFT code, r²SCAN single point, 2 runs (18 atoms): 11 s (3×3×3 k-mesh) and 15 s (75 k-points) on 4 vCPUs (AMD EPYC).", "Our DFT code, r²SCAN single point with band energies (18 atoms, 3×3×3 k-mesh, bands at 38 k-points): 11 s on 16 vCPUs (AMD EPYC).", "Our DFT code, r²SCAN single point with band energies, 2 runs (18 atoms): 17 s (75 k-points, bands at 4 k-points) and 19 s (3×3×3 k-mesh, bands at 17 k-points) on 4 vCPUs (AMD EPYC).", "Our DFT code, HSE06 single point with band energies (18 atoms, 3×3×3 k-mesh, bands at 3 k-points): 1.9 min on 16 vCPUs (AMD EPYC).", "Our DFT code, r²SCAN DFPT Γ-point phonons, permittivity and Born charges with their ground state (18 atoms, 32 k-points, further k-points of its own for the field's response): 56 s on 16 vCPUs (AMD EPYC).", "pydefect, finite-size charge corrections, 18 runs: 3 to 6 s each on 4 vCPUs (AMD EPYC), summing to 62 s.", "Its runs, timed or not, include those on the perfect crystal, and the semilocal search for the defect's structures."]}}